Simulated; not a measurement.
{"formula": "Sc2Ru3Ga5", "space_group": "C2/c", "property": "plasma frequency and Fermi velocity", "method": {"name": "r²SCAN", "program": "The DFT code and BoltzTraP2 26.3.1", "known_error": "In our tests on 28 metals, its plasma frequencies missed the measured ones by 13% in the median and were mostly too high, most of all in the magnets Fe and FeSn, at 1.7 and 2.6 times the measured."}, "notes": ["BoltzTraP2 interpolated the bands from 510 irreducible k-points. The sums over the Fermi surface are at 300 K, without spin–orbit coupling. The plasma frequency is Drude's, unscreened. All electrons are taken to have one mean free path λ, which isn't calculated. Correlations that make electrons heavier are left out."], "values": {"plasma_frequency_eV": 2.23, "rms_fermi_velocity_1e5_m_per_s": 2.6, "resistivity_times_mean_free_path_1e-16_ohm_m2": 27.6, "lowest_plasma_frequency_eV": 2.12, "highest_plasma_frequency_eV": 2.45, "resistivity_times_mean_free_path_along_best_axis_1e-16_ohm_m2": 23.2, "resistivity_times_mean_free_path_along_worst_axis_1e-16_ohm_m2": 31.8}, "structure": {"cell": {"a": 10.291, "b": 11.308, "c": 5.651, "beta": 103.7}, "sites": [["Sc", "8f", 0.1128, 0.211, 0.0991], ["Ru", "4e", 0, 0.4695, 0.25], ["Ru", "8f", 0.1718, 0.1327, 0.569], ["Ga", "4e", 0, 0.994, 0.25], ["Ga", "8f", 0.1164, 0.3405, 0.607], ["Ga", "8f", 0.2027, 0.4499, 0.0442]], "relaxed_in": "r²SCAN", "starting_structure": "a calculated one from the Alexandria database"}, "ground_state": {"method": "r²SCAN", "program": "dft", "energy_above_hull_meV_per_atom": 72, "magnetic_order": "none"}, "notes_on_the_results": {"notes": ["The plasma frequency is 2.45 eV at 22° from [101] and 2.12 across that direction, with a root mean square of 2.23. On their own k-mesh, these sums have 0.45 states per eV and atom at the Fermi level.", "The resistivity times λ is 23.2 × 10⁻¹⁶ Ω m² at 25° from [101], 29.4 at 9° from [10−1] and 31.8 along b, with a harmonic mean of 27.6."]}, "run_times": {"this_property": ["r²SCAN single point with band energies, 5 runs (20 atoms, 144 k-points): from 16 s (bands at 72 k-points) to 1.8 min (bands at 320 k-points) on 16 vCPUs, summing to 5.8 min.", "BoltzTraP2, band interpolation and Boltzmann transport, 3 runs (20 atoms): from 2 s (7 bands, 72 irreducible k-points) to 3 s (9 bands, 510 irreducible k-points) on 4 vCPUs (Intel Xeon), summing to 7 s.", "Together these used 94 vCPU-minutes."]}}